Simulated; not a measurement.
{"formula": "ZnGeAs2", "space_group": "P-4m2", "property": "vacancy", "of": {"defect": "Zn vacancy", "charge": 0}, "method": {"name": "r²SCAN supercell, relaxed in a fixed cell", "program": "dft", "known_error": "In 25 pure metals the vacancy's energy was 0.3 eV from the measured one on average and up to 1.1 eV off; no alloy or metallic compound was checked, and of magnetic compounds only two oxides, whose O vacancies were 0.3 and 0.9 eV too high."}, "notes": ["It is in a supercell of 48 atoms that repeats every 10.6 Å.", "Its cell was run without spin, so no moment was looked for. The defect shifts the Fermi level of so small a cell, so the energy can lie 0.5 eV above a lone defect's.", "In the compound the chemical potential of Zn is at most its element's, and wherever it is lower, the vacancy costs less by as much."], "caution": "The crystal's structure or ground state is in some doubt; see the notes after the results.", "values": {"formation_energy_with_its_atom_put_in_its_element_eV": 2.21, "the_same_with_no_atom_moved_eV": 2.75, "element_as": "hcp Zn (space group P6_3/mmc)", "change_of_net_moment_muB": null}, "structure": {"cell": {"a": 3.98, "c": 5.685}, "sites": [["Zn", "1a", 0, 0, 0], ["Ge", "1c", 0.5, 0.5, 0.5], ["As", "2g", 0, 0.5, 0.2435]], "relaxed_in": "r²SCAN", "starting_structure": "a calculated one from the Materials Project"}, "ground_state": {"method": "r²SCAN", "program": "dft", "energy_above_hull_meV_per_atom": 27, "magnetic_order": "none"}, "notes_on_the_results": {"notes": ["Relaxing moves the nearest atoms: 4 As by 0.24 Å inwards on average. The distances that shorten by 0.4 Å or more, to under 3.6 Å, are 2 As–As from 3.98 to 3.47 Å.", "A learned potential (PET-OMat) gave DFT its first guess, and found no other low minimum by pushing the atoms around this vacancy.", "The remaining notes are on the crystal's structure and ground state.", "The crystal lies 27 meV per atom above another structure of this formula, a measured one (COD 2310650) in space group I-42d.", "The ground state's bands, in r²SCAN, touch or overlap only slightly, and that functional can close a real gap."]}, "run_times": {"this_property": ["The learned potential PET-OMat, relaxations of a supercell with a vacancy (47 atoms, 1 defect position): 34 s on 16 vCPUs (AMD EPYC).", "r²SCAN relaxation in a fixed cell, 2 runs (3×3×3 k-mesh, 5 steps): 78 s (47 atoms) and 2.4 min (48 atoms) on 16 vCPUs (Intel Xeon).", "r²SCAN single point, 3 runs: from 25 s (4 atoms, 1,800 k-points) to 4.6 min (47 atoms, 150 k-points) on 16 vCPUs, summing to 5.8 min.", "r²SCAN single point (4 atoms, 324 k-points): 25 s on 4 vCPUs (Intel Xeon).", "Together these used 2.7 vCPU-hours.", "Its runs, timed or not, include those on the perfect crystal, but not any shared ones behind its element's energy."]}}